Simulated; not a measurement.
{"formula": "La5IrSn2", "space_group": "Pbam", "property": "optical response and colour of a metal", "method": {"name": "r²SCAN", "program": "dft", "known_error": "In our tests on 21 metals, its reflectance near 633 nm missed the measured one by 4 percentage points in the median, but by 19 to 28 in copper, TiN and AuAl₂, and in an earlier test by 38 in VN."}, "notes": ["The spectrum is that of independent particles, without local fields or spin–orbit coupling. The free electrons' damping isn't calculated, but taken as 0.1 eV. The transitions between bands are smeared by 0.1 eV, and their lifetimes, which would smooth peaks and dips, are left out.", "A reflectance is a flat surface's at normal incidence, and the colour is that of its mirror reflection in daylight. They and ε are means over polarisations. The film is free-standing and has that mean ε, and the sunlight is AM1.5G. The sphere is far smaller than the wavelength, and a value for a range is a mean over photon energy.", "r²SCAN misplaces the f levels of La, so the transitions from or to them are unreliable.", "The lowest plasmon is taken as the first energy at which ε₁ rises through zero with an ε₂ under 2, or under 5 if that zero is sharp. The strongest peak of energy loss can lie far higher. Over 8 eV ε₁ often grazes zero, so the plasmon can be many eV wide, and another zero could have counted. Its energy hasn't been tested against measurement."], "values": {"unscreened_plasma_energy_of_free_electrons_eV": 1.79, "least_unscreened_plasma_energy_over_polarisations_eV": 1.44, "polarisation_of_plasmon_and_onset": "along c", "lowest_plasmon_eV": 11.99, "interband_onset_eV": null, "reflectance_percent": {"450 nm": 42, "550 nm": 45, "633 nm": 48, "650 nm": 48}, "permittivity_at_633_nm": {"ε1": 1.5, "ε2": 16}, "interband_ε2": {"0.5 eV": 51, "0.75 eV": 29, "1 eV": 29, "1.25 eV": 23, "1.5 eV": 19, "2 eV": 15, "3 eV": 11, "5 eV": 9.3}, "colour_CIELAB": {"L*": 73, "a*": 0, "b*": 4, "C*": 4}, "sunlight_absorbed_by_an_opaque_piece_percent": 50, "daylight_through_a_10_nm_film_percent": 32, "width_of_hyperbolic_range_eV": 0.0, "absorption_of_a_small_sphere_in_water_um2_per_um3": {"400 to 700 nm": 17, "700 to 1350 nm": 6.4}, "mean_interband_ε2_from_800_to_2500_nm": 28}, "structure": {"cell": {"a": 8.429, "b": 12.715, "c": 4.825}, "sites": [["La", "2a", 0, 0, 0], ["La", "4g", 0.1286, 0.3027, 0], ["La", "4h", 0.1927, 0.5665, 0.5], ["Ir", "2c", 0, 0.5, 0], ["Sn", "4h", 0.083, 0.8291, 0.5]], "relaxed_in": "r²SCAN", "starting_structure": "a calculated one from the Alexandria database"}, "ground_state": {"method": "r²SCAN", "program": "dft", "energy_above_hull_meV_per_atom": 0, "magnetic_order": "none"}, "notes_on_the_results": {"notes": ["The free electrons' plasma energy is 1.79 eV (1.8 along a, 1.4 along b and 2.1 along c). The plasmon is given for light polarised along c, where the crystal conducts best. That polarisation's ε₁ first rises through zero at 0.72 eV, but with an ε₂ of 29 that is too damped to count as a plasmon. The lowest zero that is sharp, or has little loss, is the plasmon at 11.99 eV.", "For light polarised along c, the ε₂ of the transitions between bands is already over 1 at 0.3 eV, the lowest energy that is looked at, so no onset is given. A clear window, in which it stays under 1 just above the plasmon, is looked for only where the plasmon lies under 5 eV.", "At 633 nm, depending on the polarisation, it reflects 49% along a, 51% along b and 43% along c, a contrast of 7 points by the unrounded values.", "The absorption of a small sphere of it in water has no strong, clear peak between 0.5 and 5 eV, but rises to 55 μm² per μm³ by 5 eV. The sphere's plasmon needs ε₁ near −3.5 and a small ε₂.", "From 3.82 eV to 5.07 eV, ε₁ is negative for one polarisation and positive for another, and that is the widest of several such stretches. But to count as hyperbolic it has to be larger in size than ε₂ in both, and no such range is 0.05 eV wide. Within that stretch it comes nearest at 4.28 eV, where ε is −1.2 + 8.2i along a, 0.42 + 8.5i along b and 1.6 + 9.1i along c."]}, "run_times": {"this_property": ["r²SCAN single point with independent-particle optics (16 atoms, 112 k-points, 56-point k-mesh for the optics, 370 bands, k·p interpolation between the k-points): 8.1 min on 4 vCPUs (AMD EPYC)."]}}